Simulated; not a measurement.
{"subject": "Segregation of O to the coincidence interface of Ru(0001) with bcc Ta(110)", "series": ["Guests at the coincidence interface of Ru(0001) with bcc Ta(110), in which the guest changes", "O at the interfaces of Ru (hcp), in which the other material or the faces that meet changes"], "method": "Plane-wave PAW r²SCAN, at a cutoff of 540 eV, with no spin–orbit coupling, zero-point energy or entropy. The periodic cell has 124 sites and one guest for every 0.76 nm² of the interface, 8.1 Å from its images. Its size is fixed, and its second interface, whose atoms are held, is 15.1 Å away across the Ru. The learned potential PET-MAD proposed forms at the interface from 72 starts. r²SCAN relaxed 7 of those forms, mostly the likeliest to be lowest. The perfect crystal, in a cell of 96 sites, was searched likewise. The starts had the guest both on sites and in holes, and an atom that it replaces goes to the perfect crystal. A guest beside a vacancy wasn't tried, and a large one may lie lower there. Nor was it tried on the sites of the Ta or inside that, where it may lie lower. Relaxations ran to 0.015 eV/Å, looser than the program's default, on 5 k-points with a Gaussian smearing of 0.25 eV. Each energy is a single point on 31 k-points, at a smearing of 0.15 eV, with a search for lower electronic states, extrapolated to no smearing. In those the program solves a few k-points and interpolates to the rest, which isn't its default, and the search's trials take a coarser mesh. The other cells' meshes are about as dense. The other methods are such single points on r²SCAN's lowest structures, scaled to their own volume of Ru: PBEsol (510 eV, lengths × 0.9954) and RPBE (510 eV, lengths × 1.0116). Neighbours are an element's atoms up to 1.25 times as far as its nearest. A segregation energy is a form's energy less that of the guest's lowest form in the perfect crystal, so a negative one means that the interface binds it. Whether the guest would dissolve or precipitate isn't tested.", "known_errors": "In our tests on 6 cases at interfaces, twice the area moved the lowest segregation energy by 0.04 eV on average (8% of the mean size, and at most 0.11 eV), and the change in the work of separation by 0.07 eV on average (8% of the mean size, and at most 0.18 eV). Harder searches on other potentials found a form over 0.05 eV lower, in the bulk or at the interface, in none of 20 random cases, and on the faces in 4 of 20. None of those tests had a compound wire or SiO2. ", "lab_check": "Too few measurements could be compared to pass or fail our segregation energies at interfaces. Against the only one, a loosely measured enthalpy at Al's interface with Al₂O₃, r²SCAN bound the guest too weakly, by 57% of the measured size.", "clean_interface": {"method": "r²SCAN", "surface_cells_of_wire_and_partner": [6, 5], "angle_between_their_shortest_lattice_vectors_deg": 19.5, "wire_strain_percent": 0, "partner_principal_strains_percent": [0.2, -1.8], "wire_thickness_A": 15.1, "partner_thickness_A": 9.4, "wire_atoms_in_a_full_layer": 12, "wire_atoms_added_at_the_interface": 0, "wires_outer_layers": [{"atoms": 12, "spacing_from_the_partners_first_layer_A": 2.3}], "pairs_across_the_interface": {"Ru-Ta": {"shortest_A": 2.49, "within_3.79_A": {"pairs_per_nm2": 57.9, "mean_A": 3.06}}}, "work_of_separation_J_m2": 5.22, "work_of_parting_one_layer_within_the_wire_J_m2": 4.83, "found_by": "learned potentials' searches over translations and the number of the wire's atoms, with the lowest forms relaxed in r²SCAN. The orientation and termination were chosen, and the interface was kept sharp."}, "doubts": ["Some of these results are doubtful; see the notes after them."], "in_the_perfect_crystal": [{"form": "interstitial", "r²SCAN": {"nearest_site_of_the_clean_cell_A": 1.49, "guest_to_neighbours_A": {"Ru": [1.87, 1.9, 1.91, 1.91]}, "guest_Voronoi_volume_A3": 9.8, "largest_move_of_the_host_A": 0.38, "guest_Bader_charge_e": -0.98}}, {"form": "in place of Ru", "r²SCAN": {"site_without_the_guest": {"neighbours": "12 Ru at a mean 2.67 Å", "Voronoi_volume_A3": 13.5}, "guest_off_that_site_A": 1.0, "guest_to_neighbours_A": {"Ru": [1.97, 1.97, 1.97]}, "guest_Voronoi_volume_A3": 13.0, "largest_move_of_the_host_A": 0.05, "guest_Bader_charge_e": -0.89, "above_the_lowest_eV": 0.29}}], "at_the_interface": [{"form": "interstitial, 1.5 Å from the plane, towards the Ta", "such_places_per_nm2": 2.63, "r²SCAN": {"nearest_site_of_the_clean_cell_A": 1.65, "guest_to_neighbours_A": {"Ta": [2.02, 2.03, 2.04, 2.2, 2.25]}, "guest_Voronoi_volume_A3": 11.0, "largest_move_of_the_host_A": 0.38, "guest_Bader_charge_e": -1.39, "segregation_energy_eV": -4.77}}, {"form": "interstitial, 1.5 Å from the plane, towards the Ta", "such_places_per_nm2": 2.63, "r²SCAN": {"nearest_site_of_the_clean_cell_A": 1.59, "guest_to_neighbours_A": {"Ta": [2.02, 2.02, 2.04, 2.22, 2.24]}, "guest_Voronoi_volume_A3": 11.0, "largest_move_of_the_host_A": 0.46, "guest_Bader_charge_e": -1.39, "segregation_energy_eV": -4.73}}, {"form": "interstitial, 1.5 Å from the plane, towards the Ta", "such_places_per_nm2": 2.63, "r²SCAN": {"nearest_site_of_the_clean_cell_A": 1.64, "guest_to_neighbours_A": {"Ta": [2.01, 2.02, 2.05, 2.19, 2.26]}, "guest_Voronoi_volume_A3": 10.8, "largest_move_of_the_host_A": 0.37, "guest_Bader_charge_e": -1.39, "segregation_energy_eV": -4.65}}, {"form": "interstitial, 1.5 Å from the plane, towards the Ta", "such_places_per_nm2": 2.63, "r²SCAN": {"nearest_site_of_the_clean_cell_A": 1.62, "guest_to_neighbours_A": {"Ta": [2.0, 2.01, 2.05, 2.19, 2.25]}, "guest_Voronoi_volume_A3": 10.8, "largest_move_of_the_host_A": 0.39, "guest_Bader_charge_e": -1.39, "segregation_energy_eV": -4.53}}, {"form": "interstitial, 0.5 Å from the plane, towards the Ta", "such_places_per_nm2": 2.63, "r²SCAN": {"nearest_site_of_the_clean_cell_A": 1.73, "guest_to_neighbours_A": {"Ta": [1.93, 1.98, 1.99], "Ru": [1.99]}, "guest_Voronoi_volume_A3": 10.7, "largest_move_of_the_host_A": 0.25, "guest_Bader_charge_e": -1.27, "segregation_energy_eV": -2.81}}], "lowest_form": {"segregation_energy_eV": {"r²SCAN": -4.77, "PBEsol": -4.76, "RPBE": -4.44}, "agreement": "The methods agree on the sign. In r²SCAN, PBEsol and RPBE the interface binds the guest. They span 0.33 eV, or 7% of the largest."}, "cohesion": {"method": "The cell is parted between its two materials by 13 Å of vacuum, with a dipole correction, and relaxed. The change in the work of separation is the guest's energy on the faces less that in its lowest form at the interface (Rice and Wang's measure), so a positive one strengthens it and a negative one embrittles it. This is ideal brittle parting, with no plasticity, and it matters only as far as the guest gathers there. r²SCAN relaxed 2 of the potential's forms on the faces. The two materials stay joined at the cell's second interface.", "lab_check": "This sort missed its lab check, of the sign of a guest's effect on adhesion. With the guest in the lowest form that counted on either face, r²SCAN (in some cases r²SCAN+rVV10) had the right sign in 12 of 13 cases where it lowers a measured adhesion, and in 6 of 11 where it raises one (3 of 11 before we found values on oxides' faces unsound, and stopped counting them). With the guest kept on the wire's face those were 9 of 13 and 9 of 11. Most of the measurements are loose, and a bare face can be far more reactive than a real one.", "doubts": ["Some of these results are doubtful; see the notes after them."], "with_the_guest_on_the_face_of_the_wire": {"form": "added, 1.1 Å beyond the outermost plane of the face of Ru", "r²SCAN": {"guest_to_neighbours_A": {"Ru": [1.98, 1.98, 1.99]}, "largest_move_of_the_host_A": 0.11, "guest_Bader_charge_e": -0.92, "change_in_work_function_eV": 0.08, "segregation_energy_eV": -4.25}, "change_in_work_of_separation_eV_per_guest": {"r²SCAN": 0.52, "PBEsol": 0.34, "RPBE": 0.24}, "at_this_coverage": {"r²SCAN": {"J_m2": 0.11, "percent_of_the_clean_work": 2.1}}, "agreement": "The methods agree on the sign. In r²SCAN, PBEsol and RPBE it raises the work of this parting, which isn't the easiest. They span 0.28 eV, or 54% of the largest."}, "with_the_guest_on_the_face_of_the_other_material": {"form": "added, 1.1 Å beyond the outermost plane of the face of Ta", "r²SCAN": {"guest_to_neighbours_A": {"Ta": [2.03, 2.05, 2.06]}, "largest_move_of_the_host_A": 0.24, "guest_Bader_charge_e": -1.27, "change_in_work_function_eV": -0.16, "segregation_energy_eV": -6.41}, "change_in_work_of_separation_eV_per_guest": {"r²SCAN": -1.64, "PBEsol": -1.54, "RPBE": -1.75}, "at_this_coverage": {"r²SCAN": {"J_m2": -0.35, "percent_of_the_clean_work": -6.6}}, "agreement": "The methods agree on the sign. In r²SCAN, PBEsol and RPBE it lowers the work of separation of the interface. They span 0.21 eV, or 12% of the largest."}, "notes_on_the_results": {"doubts": ["The clean Ru parts more easily within itself, so this isn't where the joint would break, and its own atoms may also gain by staying on the other face."]}}, "structure": {"about": "The lowest form at the interface, relaxed in r²SCAN, in Å, from the guest outwards. The interface is normal to z.", "cell": [[-4.056, 7.026, 0.0], [-6.76, -7.026, 0.0], [-0.544, -0.341, 24.447]], "atoms": "O 0.00 0.00 0.00; Ta -1.79 0.79 -0.47; Ta 1.76 -0.90 -0.45; Ta -0.02 -0.04 2.04; Ta 1.00 1.93 -0.34; Ta -0.92 -2.02 -0.39; Ru -1.01 0.18 -2.82; Ru 1.70 0.27 -2.73; Ru 0.34 -2.18 -2.67; Ta 2.45 1.37 2.03; Ta -0.55 2.76 2.04; Ta -2.48 -1.43 2.01; Ta 0.54 -2.84 2.03; Ru 0.23 2.60 -2.62; Ta -3.01 1.38 2.01; Ta 3.01 -1.46 2.02; Ta 3.88 0.78 -0.35; Ta -1.96 3.46 -0.36; Ta -4.02 -0.77 -0.38; Ru -2.42 -2.07 -2.65; Ru -2.45 2.51 -2.71; Ru 2.99 -2.11 -2.70; Ru -3.71 0.28 -2.69; Ta 1.46 -0.75 4.38; Ta -1.54 0.66 4.37; Ru 2.95 2.49 -2.65; Ta -3.34 -3.48 -0.39; Ta 0.90 2.05 4.35; Ta 0.42 4.86 -0.39; Ta -0.97 -2.14 4.33; Ta -0.39 -4.92 -0.34; Ru 0.33 1.00 -4.84; Ta 1.87 4.18 1.99; Ta -1.90 -4.22 2.02; Ru -1.03 -1.38 -4.83; Ru 4.46 0.12 -2.68; Ru -1.13 -4.41 -2.67; Ru 1.66 -1.35 -4.82; Ru -2.38 0.98 -4.86; Ru 1.71 4.84 -2.69; Ru 3.05 0.98 -4.83; Ta -5.44 -0.02 2.02; Ta 3.90 0.64 4.36; Ta -3.97 -0.72 4.35; Ta -2.06 3.47 4.36; Ru -1.06 3.33 -4.83; Ru 1.65 3.31 -4.81; Ru 0.29 -3.70 -4.83; Ru -3.74 -1.34 -4.82; Ta 0.40 4.86 4.33; Ru -2.42 -3.69 -4.81; Ta -3.41 -3.55 4.34; Ta -0.46 -4.94 4.34; Ta -0.08 -0.03 6.72; Ru -1.02 0.20 -6.94; Ru 1.68 0.20 -6.93; Ta 2.34 1.30 6.70; Ru 0.33 -2.14 -6.93; Ta -2.44 -1.44 6.71; Ta 0.56 -2.90 6.67; Ta -0.67 2.81 6.70; Ru 0.32 2.56 -6.93; Ru 0.32 5.65 -4.82; Ta 2.97 -1.44 6.71; Ta -3.07 1.30 6.70; Ru -2.39 -2.14 -6.92; Ru -2.39 2.55 -6.93; Ru -1.04 -6.02 -4.82; Ru 3.03 -2.13 -6.93; Ru -3.74 0.21 -6.93; Ru 3.02 2.54 -6.92; Ta 1.92 4.13 6.67; Ta -2.03 -4.22 6.70; Ru 4.39 0.20 -6.93; Ru -1.04 -4.47 -6.93; Ru 1.68 4.88 -6.93; Ta -5.49 -0.03 6.72; Ru 1.21 -0.19 8.98; Ru 0.33 0.99 -9.07; Ru -1.57 -0.08 9.00; Ru -1.03 -1.36 -9.06; Ru -0.09 2.14 9.03; Ru -0.29 -2.42 8.97; Ru 1.68 -1.35 -9.07; Ru -2.38 0.99 -9.07; Ru 3.03 0.99 -9.07; Ru 2.56 2.30 9.01; Ru 2.47 -2.52 9.00; Ru -1.02 3.33 -9.08; Ru -2.85 2.30 9.01; Ru 3.84 -0.08 9.00; Ru 0.33 -3.70 -9.07; Ru -2.94 -2.52 9.00; Ru 1.68 3.33 -9.07; Ru -3.73 -1.35 -9.07; Ru -4.20 -0.19 8.98; Ru -2.38 -3.70 -9.07; Ru 1.06 4.61 8.97; Ru -1.44 -4.88 9.03; Ru 0.33 5.67 -9.06; Ru -1.02 -6.04 -9.07; Ru -0.19 0.63 11.14; Ru -1.02 0.21 -11.21; Ru 1.14 -1.70 11.13; Ru 1.70 0.20 -11.21; Ru -1.58 -1.68 11.13; Ru 0.33 -2.12 -11.20; Ru 2.50 0.66 11.13; Ru 0.35 2.54 -11.20; Ru -2.91 0.66 11.13; Ru 1.16 3.00 11.14; Ru -1.52 2.98 11.16; Ru -2.37 -2.14 -11.21; Ru -2.36 2.55 -11.21; Ru 3.04 -2.13 -11.21; Ru -3.71 0.20 -11.21; Ru -0.19 -4.02 11.14; Ru 3.05 2.55 -11.21; Ru -4.27 -1.70 11.13; Ru 4.39 0.21 -11.21; Ru -1.01 -4.48 -11.20; Ru -2.88 -4.04 11.15; Ru 1.68 4.90 -11.21; Ru -0.22 5.34 11.13; Ru -1.54 -6.40 11.14"}, "notes_on_the_results": {"doubts": ["In its lowest form at the interface the guest has slipped into or just under the first layer of the Ta, and deeper places there may be lower still."]}, "run_times": ["relaxations with the learned potential PET-MAD, which propose the guest's sites, 3 runs (96 to 124 atoms): 58 to 274 s each on 16 vCPUs (AMD EPYC, Intel Xeon).", "r²SCAN relaxation, 14 runs (96 to 125 atoms): 108 to 1,582 s each on 8 vCPUs (AMD EPYC, Intel Xeon).", "r²SCAN single point, with a search for lower electronic states, in the DFT code, 6 runs (96 to 125 atoms): 428 to 1,740 s each on 16 vCPUs (AMD EPYC, Intel Xeon).", "r²SCAN single point, with a search for lower electronic states, in the DFT code (97 atoms): 39 s on one H100.", "r²SCAN single point, with a search for lower electronic states, in the DFT code, 5 runs (96 to 125 atoms): 32 to 84 s each on one H200.", "PBEsol stresses of the perfect crystal, for its lattice, in the DFT code (2 atoms): 13 s on 16 vCPUs (AMD EPYC).", "PBEsol single point, with a search for lower electronic states, in the DFT code, 2 runs (96 to 97 atoms): 361 to 550 s each on 8 vCPUs (AMD EPYC).", "RPBE stresses of the perfect crystal, for its lattice, in the DFT code (2 atoms): 13 s on 16 vCPUs (AMD EPYC).", "RPBE single point, with a search for lower electronic states, in the DFT code, 2 runs (96 to 97 atoms): 391 to 549 s each on 8 vCPUs (AMD EPYC).", "PBEsol single point, with a search for lower electronic states, in the DFT code, 5 runs (124 to 125 atoms): 27 to 37 s each on one H200.", "RPBE single point, with a search for lower electronic states, in the DFT code, 5 runs (124 to 125 atoms): 27 to 39 s each on one H200.", "r²SCAN relaxation, 4 runs (124 to 125 atoms): 17 to 19 s each on one H200."]}